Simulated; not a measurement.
{"formula": "La4SnBi2", "space_group": "I-42d", "property": "surface energy and work function", "of": {"face": "(1 1 0)", "terminations": ["Sn, with La at 0.79 Å beneath it as cut", "La, with Bi at 0.10 Å beneath it as cut"]}, "method": {"name": "r²SCAN+rVV10 on a slab", "program": "dft", "known_error": "In our r²SCAN tests on four faces of Fe and Ni, work functions were 0.25 to 1.0 eV too low, and Fe's mean surface energy matched measurement; other magnets' are untested."}, "notes": ["The slab was started in the crystal's magnetic order, and no other was tried at the face.", "The surface stress is rough: in our test on one face of a metal, it went from 0.8 to 1.9 N/m with the mesh and the thickness.", "The slab's two sides differ, so its energy and stress are their means, and any pair of numbers is in the order of the terminations.", "The slab is bare and stoichiometric. A learned potential (PET-OMat) chose its cut and starting positions, from which r²SCAN+rVV10 relaxed it, with its middle held. A reconstruction may have been missed, and no other thickness was tried.", "The values leave out spin–orbit coupling."], "caution": "The crystal's structure or ground state is in some doubt; see the notes after the results.", "values": {"mean_surface_energy_J_per_m2": 1.01, "work_function_eV": [3.69, 3.05], "mean_tensile_surface_stress_averaged_over_directions_N_per_m": 0.3, "outer_atoms_move_out_from_slab_middle_A": [{"Sn": -0.3}, {"La": -0.12}]}, "structure": {"cell": {"a": 9.815, "c": 9.87}, "sites": [["La", "16e", 0.069, 0.1826, 0.3006], ["Sn", "4a", 0, 0, 0], ["Bi", "8d", 0.3783, 0.25, 0.125]], "relaxed_in": "r²SCAN+rVV10", "starting_structure": "a calculated one from the Materials Project", "slab": {"atoms": 28, "thickness_A": 13.9, "surface_cell": {"a": 8.52, "b": 8.52, "gamma": 109.2}}}, "ground_state": {"method": "r²SCAN+rVV10", "program": "dft", "energy_above_hull_meV_per_atom": 7, "magnetic_order": "ferromagnetic"}, "notes_on_the_results": {"notes": ["The cut breaks 11.7 La–Bi (3.27 to 3.56 Å), 5.8 La–La (3.83 to 3.84 Å) and 5.8 La–Sn (3.23 to 3.53 Å) bonds per nm², for the two new faces together.", "Another cut of this face gives 1.01 J/m², as the mean of its two sides.", "Another cut of this face gives 1.08 J/m².", "The remaining notes are on the crystal's structure and ground state.", "DFT often gives a metal weak moments that the real one lacks, so this one's may not be real."]}, "run_times": {"this_property": ["The learned potential PET-OMat, first guess at the structure, which DFT may not use (14 atoms): 7 s on 4 vCPUs (Intel Xeon).", "The learned potential PET-OMat, screening and relaxations of candidate slabs, 4 runs (at most 96 atoms): from 48 s (1 face) to 2.3 min (12 faces) on 16 vCPUs, summing to 5.2 min.", "r²SCAN+rVV10 relaxation in a fixed cell, 5 runs (spin-polarised, cell with vacuum): from 4.3 min (42 atoms, 16 k-points, 5 steps) to 19 min (42 atoms, 16 k-points, 6 steps) on 16 vCPUs, summing to 41 min.", "r²SCAN+rVV10 relaxation in a fixed cell, 3 runs (56 atoms, 15 k-points, spin-polarised, cell with vacuum, 5 steps): 4.5 to 16 min each on 32 vCPUs, summing to 28 min.", "r²SCAN+rVV10 single point, 7 runs (spin-polarised): from 3.4 min (14 atoms, 490 k-points) to 17 min (42 atoms, 36 k-points, cell with vacuum) on 16 vCPUs, summing to 54 min.", "r²SCAN+rVV10 single point (14 atoms, 490 k-points, spin-polarised): 10 s on one H100 GPU.", "r²SCAN+rVV10 single point, 5 runs (spin-polarised): from 5.2 min (28 atoms, 280 k-points) to 10 min (56 atoms, 28 k-points, cell with vacuum) on 32 vCPUs, summing to 40 min.", "Together these used 63 vCPU-hours and 10 s of an H100.", "These runs were for 8 cuts of its faces together."]}}